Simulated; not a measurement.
{"formula": "Rb4Zr6CCl18", "space_group": "C2/m", "property": "spin–orbit splittings at the band edges", "method": {"name": "r²SCAN with spin–orbit coupling", "program": "dft", "known_error": "In our tests on 11 semiconductors with no atom heavier than tellurium, r²SCAN's split-off energies were typically 5% under the measured ones (in Carrier and Wei, arXiv:cond-mat/0403409), while its gaps are usually too narrow, and its spin splittings have had only one test against measurement (Sakano et al., arXiv:1205.3005)."}, "notes": ["The bands, and so the gap, were made self-consistent with spin–orbit coupling, with no atom moved.", "The crystal has an inversion, which with time reversal keeps every level twofold, so no band's spins are split.", "Coordinates of k are in the reciprocal axes of the conventional cell.", "The remaining notes are on the crystal's structure and ground state.", "The gap of a halide in r²SCAN+rVV10 is typically 25 to 35% too narrow, by our tests."], "values": {"r²SCAN_gap_without_the_coupling_eV": 1.4, "r²SCAN_gap_with_the_coupling_eV": 1.4, "valence_top_at": "Γ", "conduction_bottom_at": "near k = (0.31, 1, −0.35)", "valence_spin_splitting_meV": 0, "valence_spin_splitting_coefficient_α_eV_Å": 0, "conduction_spin_splitting_meV": 0, "conduction_spin_splitting_coefficient_α_eV_Å": 0}, "structure": {"cell": {"a": 10.628, "b": 16.841, "c": 9.65, "beta": 115.7}, "sites": [["Rb", "8j", 0.0995, 0.3398, 0.3133], ["Zr", "4i", 0.1165, 0, 0.8473], ["Zr", "8j", 0.1475, 0.0959, 0.1522], ["C", "2a", 0, 0, 0], ["Cl", "4g", 0, 0.2131, 0], ["Cl", "4i", 0.2509, 0, 0.6808], ["Cl", "4i", 0.3293, 0, 0.3351], ["Cl", "8j", 0.0333, 0.1074, 0.3326], ["Cl", "8j", 0.1852, 0.2944, 0.672], ["Cl", "8j", 0.2067, 0.3928, 0.9992]], "relaxed_in": "r²SCAN+rVV10", "starting_structure": "a calculated one from the Materials Project"}, "ground_state": {"method": "r²SCAN+rVV10", "program": "dft", "energy_above_hull_meV_per_atom": 0, "magnetic_order": "none"}, "notes_on_the_results": {"notes": ["Without the coupling, the valence edge at Γ has three levels within 139 meV. With it, the second pair of levels there lies 41 meV lower than the first, and the third 140 meV lower. The closest fit to one threefold level has a split-off energy of 7.5 meV. That doesn't count as a value, since unrelated levels can fit so small an energy by chance.", "Without the coupling, the conduction edge isn't a threefold level that lies clear of the other bands, so it gets no split-off energy."]}, "run_times": {"this_property": ["r²SCAN single point (29 atoms, 20 k-points): 29 s on 4 vCPUs (AMD EPYC).", "r²SCAN single point (29 atoms, 60 k-points): 17 s on 16 vCPUs (AMD EPYC).", "r²SCAN single point with band energies, 2 runs (29 atoms, 20 k-points): 20 s (bands at 45 k-points) and 21 s (bands at 20 k-points) on 16 vCPUs (AMD EPYC).", "r²SCAN+SOC single point with band energies (29 atoms, 20 k-points, with a search for the band edges over many further k-points): 40 s on 16 vCPUs (AMD EPYC).", "Together these used 28 vCPU-minutes."]}}